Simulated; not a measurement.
{"formula": "Na2AuSb", "space_group": "Cmcm", "property": "self-trapping of a carrier as a small polaron", "of": {"carrier": "electron"}, "method": {"name": "r²SCAN+rVV10 supercell at one k-point, searched from several distortions in PBEsol, with the carrier's self-interaction avoided by taking its energy from an orbital of the distorted, neutral cell and its forces from a run with a twentieth of it", "program": "VASP 6.6.1, with our DFT code for the permittivities", "known_error": "In 34 cases in oxides and halides, of which only three were free holes, it agreed with measurement on whether a carrier traps itself."}, "notes": ["A starting distortion around a single atom was calculated for Au and Na, and for no other element.", "The values leave out spin–orbit coupling.", "The remaining notes are on the crystal's structure and ground state.", "Without spin–orbit coupling, a narrow gap in r²SCAN+rVV10 of a compound of Sb, Te, Hg or Tl can be too wide as well as too narrow.", "With spin–orbit coupling a gap in r²SCAN+rVV10 is usually too narrow, so it needn't be nearer the real one than the gap without."], "values": {"trapping_energy_eV": 0.0}, "structure": {"cell": {"a": 9.181, "b": 7.519, "c": 5.82}, "sites": [["Na", "8g", 0.1784, 0.3365, 0.25], ["Au", "4a", 0, 0, 0], ["Sb", "4c", 0, 0.7019, 0.25]], "relaxed_in": "r²SCAN+rVV10", "starting_structure": "a measured one from the Crystallography Open Database"}, "ground_state": {"method": "r²SCAN+rVV10", "program": "our DFT code", "energy_above_hull_meV_per_atom": 0, "magnetic_order": "none"}, "notes_on_the_results": {"notes": ["The supercell has 48 atoms, and its images lie 10.9 Å apart. In that cell, at one mean-value k-point, away from Γ, VASP relaxed three starting distortions with PBEsol, in which none bound the electron, and then the likeliest of them with r²SCAN+rVV10. In r²SCAN+rVV10, at that k-point, the undistorted cell's lowest empty orbital is 61% on Au, 19% on Sb and 19% on Na, counting only what lies within spheres about the atoms, which would miss much of it if it is s-like.", "No self-trapped electron was found. From the likeliest starting structure it spread too far to count as localised in both functionals, even when the forces that it exerts on the atoms were artificially increased. So the trapping energy is given as 0. A large polaron, wider than the cell, isn't ruled out."]}, "run_times": {"this_property": ["Our DFT code, r²SCAN single point, 2 runs (8 atoms): 9 s (48 k-points) and 17 s (192 k-points) on 4 vCPUs (Intel Xeon).", "Our DFT code, r²SCAN single point with band energies, 2 runs (8 atoms, 120 k-points): 19 s (bands at 64 k-points) and 23 s (bands at 118 k-points) on 4 vCPUs (AMD EPYC).", "Our DFT code, r²SCAN DFPT Γ-point phonons, permittivity and Born charges with their ground state (8 atoms, 192 k-points, 1,200-point k-mesh for the density and further k-points of its own for the field's response): 1.8 min on 16 vCPUs (AMD EPYC)."]}}